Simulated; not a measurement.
{"series": "Capture at the (+1/0) level of N_C in diamond, alone and with a neighbouring defect", "what_changes": "the neighbour", "about": "These values are gathered from the members' own records, and the series may have further members that aren't given here. A pair of members is compared in the methods that have both. The methods disagree on it if two put it in opposite orders, each by more than any stated margin, and it's otherwise too close to tell if one is within that margin. Signs are counted likewise. A percentage is null where the mean size is within the margin. Agreement between methods doesn't show that they're right.", "quantities": [{"quantity": "the level above the valence band, in eV", "methods_and_checks": ["DFT, in supercells of 120 to 224 sites, with the screened hybrid HSE06, r²SCAN with 1/ε∞ of exact exchange (DD-r²SCAN), the middle-range hybrid HISS and plain r²SCAN. Each has its own band edges and its own curves, along the line between the two charges' minima. A small v is a vacancy. HSE06's levels passed their lab check, missing 55 measured ones, mostly in Si, Ge and GaN, by 0.13 eV on average (10% of the gap), while HISS's and r²SCAN's failed it. HSE06's differences within a host missed by 0.14 eV, nearly their own mean size, its only three in oxides were about 0.4 eV too shallow, and no gate oxide or silicon nitride was checked."], "members": [{"member": "N_C", "note": "Its own record has further notes.", "HSE06": 3.44, "DD-r²SCAN": 3.43, "HISS": 3.75, "r²SCAN": 2.81}, {"member": "N_C–v_C", "note": "Its own record has further notes.", "HSE06": 0.87, "DD-r²SCAN": 0.72, "HISS": 0.76, "r²SCAN": 0.46}, {"member": "N_C–H_i", "HSE06": 0.82, "DD-r²SCAN": 0.99, "r²SCAN": 0.42}, {"member": "Be_C–N_C", "note": "It's outside the gap in r²SCAN.", "HSE06": 0.2, "DD-r²SCAN": 0.32, "HISS": 0.35, "r²SCAN": -0.07}, {"member": "N_C–C_i", "note": "Its own record has further notes.", "HSE06": 0.73, "DD-r²SCAN": 0.73, "r²SCAN": 0.24}, {"member": "N_C–N_C", "HSE06": 1.24, "DD-r²SCAN": 1.4, "HISS": 1.45, "r²SCAN": 0.87}, {"member": "N_C–O_C", "note": "Its own record has further notes.", "HSE06": 2.43, "DD-r²SCAN": 2.4, "HISS": 2.73, "r²SCAN": 1.81}, {"member": "Mg_C–N_C", "HSE06": 1.32, "HISS": 1.55, "r²SCAN": 0.9}, {"member": "Al_C–N_C", "note": "Its own record has further notes. It's outside the gap in r²SCAN.", "HSE06": 0.04, "DD-r²SCAN": 0.16, "HISS": 0.17, "r²SCAN": -0.16}, {"member": "N_C–Si_C", "note": "Its own record has further notes.", "HSE06": 3.42, "DD-r²SCAN": 3.38, "HISS": 3.73, "r²SCAN": 2.75}, {"member": "N_C–S_C", "note": "0 is never the stable charge.", "HSE06": 4.32, "DD-r²SCAN": 4.43, "HISS": 4.85, "r²SCAN": 3.65}, {"member": "Ge_C–N_C", "note": "Its own record has further notes.", "HSE06": 3.61, "DD-r²SCAN": 3.58, "HISS": 3.94, "r²SCAN": 2.94}, {"member": "As_C–N_C", "note": "Its own record has further notes.", "HSE06": 2.95, "DD-r²SCAN": 3.19, "HISS": 3.47, "r²SCAN": 2.48}, {"member": "N_C–Sn_C", "note": "Its own record has further notes.", "HSE06": 3.51, "DD-r²SCAN": 3.48, "HISS": 3.85, "r²SCAN": 2.84}]}, {"quantity": "the mean of the two charges' relaxation energies, in eV", "methods_and_checks": ["DFT, in supercells of 120 to 224 sites, with the screened hybrid HSE06, r²SCAN with 1/ε∞ of exact exchange (DD-r²SCAN), the middle-range hybrid HISS and plain r²SCAN. Each has its own band edges and its own curves, along the line between the two charges' minima. A small v is a vacancy. These missed their lab check: 20 in HSE06, mostly in GaN, were too large by 0.17 eV on average (53% of their mean), as an offset and not a factor, though changes within a host were good to 28%."], "members": [{"member": "N_C", "note": "Its own record has further notes.", "HSE06": 1.33, "DD-r²SCAN": 1.39, "HISS": 1.63, "r²SCAN": 1.17}, {"member": "N_C–v_C", "note": "Its own record has further notes.", "HSE06": 0.12, "DD-r²SCAN": 0.12, "HISS": 0.13, "r²SCAN": 0.12}, {"member": "N_C–H_i", "HSE06": 0.59, "DD-r²SCAN": 0.62, "HISS": 0.71, "r²SCAN": 0.52}, {"member": "Be_C–N_C", "note": "r²SCAN's rests on an extended curve.", "HSE06": 0.28, "HISS": 0.37, "r²SCAN": 0.19}, {"member": "N_C–C_i", "note": "Its own record has further notes.", "HSE06": 0.14, "DD-r²SCAN": 0.12, "HISS": 0.11, "r²SCAN": 0.13}, {"member": "N_C–N_C", "HSE06": 0.44, "DD-r²SCAN": 0.46, "r²SCAN": 0.4}, {"member": "N_C–O_C", "note": "Its own record has further notes.", "HSE06": 1.18, "DD-r²SCAN": 1.22, "HISS": 1.45, "r²SCAN": 1.02}, {"member": "Mg_C–N_C", "HSE06": 0.14, "DD-r²SCAN": 0.16, "HISS": 0.19}, {"member": "Al_C–N_C", "note": "Its own record has further notes.", "HSE06": 0.19, "DD-r²SCAN": 0.2, "HISS": 0.28, "r²SCAN": 0.06}, {"member": "N_C–Si_C", "note": "Its own record has further notes.", "HSE06": 1.41, "DD-r²SCAN": 1.49, "HISS": 1.7, "r²SCAN": 1.27}, {"member": "N_C–S_C", "note": "0 is never the stable charge.", "HSE06": 0.41, "DD-r²SCAN": 0.45, "HISS": 0.57, "r²SCAN": 0.26}, {"member": "Ge_C–N_C", "note": "Its own record has further notes.", "HSE06": 1.39, "DD-r²SCAN": 1.47, "HISS": 1.68, "r²SCAN": 1.24}, {"member": "As_C–N_C", "note": "Its own record has further notes.", "DD-r²SCAN": 1.13, "HISS": 1.19, "r²SCAN": 1.02}, {"member": "N_C–Sn_C", "note": "Its own record has further notes.", "HSE06": 1.48, "DD-r²SCAN": 1.56, "HISS": 1.76, "r²SCAN": 1.35}]}, {"quantity": "the classical barrier to capturing an electron, in eV, where the level is in the gap and the curves give one under 2.5", "methods_and_checks": ["DFT, in supercells of 120 to 224 sites, with the screened hybrid HSE06, r²SCAN with 1/ε∞ of exact exchange (DD-r²SCAN), the middle-range hybrid HISS and plain r²SCAN. Each has its own band edges and its own curves, along the line between the two charges' minima. A small v is a vacancy. These missed their lab check: half of 16 in HSE06 were 0.12 to 2.3 eV where the measured activation energy is under 0.09, so a high one doesn't show that the real capture is slow."], "members": [{"member": "N_C", "note": "Its own record has further notes. HSE06's is not found, as the level stops moving. HISS's and r²SCAN's rest on an extended curve.", "HISS": 0.0, "r²SCAN": 0.0}, {"member": "N_C–v_C", "note": "Its own record has further notes. HSE06's is over 2.5."}, {"member": "N_C–H_i", "note": "HSE06's is over 2.5."}, {"member": "Be_C–N_C", "note": "HSE06's is over 2.5."}, {"member": "N_C–C_i", "note": "Its own record has further notes. HSE06's is over 2.5."}, {"member": "N_C–N_C", "note": "HSE06's is over 2.5."}, {"member": "N_C–O_C", "note": "Its own record has further notes. HSE06's is not found, as the level stops moving."}, {"member": "Mg_C–N_C", "note": "HSE06's is over 2.5."}, {"member": "Al_C–N_C", "note": "Its own record has further notes. HSE06's is over 2.5."}, {"member": "N_C–Si_C", "note": "Its own record has further notes. HSE06's is not found, as the level stops moving. r²SCAN's rests on an extended curve.", "r²SCAN": 0.0}, {"member": "N_C–S_C", "note": "0 is never the stable charge. HSE06's is 0.5 to 1.1, by where the extension begins."}, {"member": "Ge_C–N_C", "note": "Its own record has further notes. HSE06's and HISS's rest on an extended curve.", "HSE06": 0.0, "HISS": 0.0}, {"member": "As_C–N_C", "note": "Its own record has further notes. HSE06's is not found, as the level stops moving."}, {"member": "N_C–Sn_C", "note": "Its own record has further notes. HSE06's is not found, as the level stops moving."}]}, {"quantity": "the classical barrier to capturing a hole, in eV, where the level is in the gap and the curves give one under 2.5", "methods_and_checks": ["DFT, in supercells of 120 to 224 sites, with the screened hybrid HSE06, r²SCAN with 1/ε∞ of exact exchange (DD-r²SCAN), the middle-range hybrid HISS and plain r²SCAN. Each has its own band edges and its own curves, along the line between the two charges' minima. A small v is a vacancy. These missed their lab check: half of 16 in HSE06 were 0.12 to 2.3 eV where the measured activation energy is under 0.09, so a high one doesn't show that the real capture is slow."], "members": [{"member": "N_C", "note": "Its own record has further notes. HSE06's is not found, as the level stops moving."}, {"member": "N_C–v_C", "note": "Its own record has further notes."}, {"member": "N_C–H_i", "r²SCAN": 0.0}, {"member": "Be_C–N_C", "note": "DD-r²SCAN's rests on an extended curve.", "HSE06": 0.0, "DD-r²SCAN": 0.0, "HISS": 0.0}, {"member": "N_C–C_i", "note": "Its own record has further notes. HSE06's is not found, as the level stops moving."}, {"member": "N_C–N_C", "HSE06": 1.17, "DD-r²SCAN": 1.72, "HISS": 1.58, "r²SCAN": 0.41}, {"member": "N_C–O_C", "note": "Its own record has further notes. HSE06's is not found, as the level stops moving."}, {"member": "Mg_C–N_C", "note": "HSE06's is over 2.5."}, {"member": "Al_C–N_C", "note": "Its own record has further notes. DD-r²SCAN's rests on an extended curve.", "HSE06": 0.03, "DD-r²SCAN": 0.0, "HISS": 0.01}, {"member": "N_C–Si_C", "note": "Its own record has further notes. HSE06's is not found, as the level stops moving."}, {"member": "N_C–S_C", "note": "0 is never the stable charge. HSE06's is over 2.5."}, {"member": "Ge_C–N_C", "note": "Its own record has further notes. HSE06's is not found, as the level stops moving."}, {"member": "As_C–N_C", "note": "Its own record has further notes. HSE06's is 0.7 to 1.9, by where the extension begins. HISS's rests on an extended curve. In HSE06 the range of the hole's barrier includes an extension from a point at which two orbitals seem to mix, which tends to be too high."}, {"member": "N_C–Sn_C", "note": "Its own record has further notes. HSE06's is not found, as the level stops moving."}]}]}